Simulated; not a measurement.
{"formula": "Ag2ZnGeSe4", "space_group": "I-4", "property": "phonon-limited carrier mobility", "of": {"carriers": "electrons"}, "method": {"name": "An attempt at the iterated Boltzmann equation with all phonons and electron–phonon matrix elements in PBEsol at the structure given, dipoles and quadrupoles included, on bands that our own script fitted to HSE06's, with spin–orbit coupling in the bands but not in the permittivities", "program": "ABINIT 10.8.3, and our DFT code for HSE06's bands"}, "notes": ["The remaining notes are on the crystal's structure and ground state.", "r²SCAN puts Cu's and Ag's filled d levels too high, so such a compound's gap is typically 0.6 to 1.1 eV too narrow, and can close."], "caution": "Some of these results are doubtful; see the notes after them.", "values": {"drift_mobility_300K_cm2_per_V_s": null}, "structure": {"cell": {"a": 6.007, "c": 11.011}, "sites": [["Ag", "2a", 0, 0, 0], ["Ag", "2c", 0, 0.5, 0.25], ["Zn", "2b", 0, 0, 0.5], ["Ge", "2d", 0, 0.5, 0.75], ["Se", "8g", 0.2171, 0.2576, 0.6261]], "relaxed_in": "r²SCAN", "starting_structure": "a guess, made by putting other elements into another crystal's structure, and relaxing or resizing it with learned potentials"}, "ground_state": {"method": "r²SCAN", "program": "our DFT code", "energy_above_hull_meV_per_atom": 0, "magnetic_order": "none"}, "notes_on_the_results": {"notes": ["No value is given, since with spin–orbit coupling, PBEsol leaves only 0.11 eV between the valence and conduction states at the band edge, and may even have them in the wrong order.", "The run's numbers follow all the same, and may be far off. Its mobility at 300 K came out at 1,600 cm²/(V s) as a mean over directions, with 1,500 in the basal plane and 1,900 along c.", "The electrons lie in one valley at Γ.", "Averaged over the electrons at 300 K, their conductivity mass is 0.13 mₑ as a mean over directions and their density-of-states mass 0.12 mₑ. The mobility and that conductivity mass imply that they lose their momentum every 120 fs.", "With PBEsol's gap widened by 1.09 eV, and without spin–orbit coupling, the electronic permittivity is 7.8 and the static one 10.8 as a mean over directions. The difference between their inverses, 0.035, and the polar phonons' energy set how strongly those of long wavelength scatter. The highest phonon has 34 meV. At shorter wavelengths the scattering keeps more of PBEsol's own screening.", "With a third as many wavevectors for the carriers, the mobility is 14% higher, so a finer mesh would probably lower it further."], "on_the_method": {"known_error": "It leaves out defects, dopants, polarons and two-phonon scattering, and our tests, in which ten mobilities came out 0.7 to 3.2 times those measured, had no run that failed a check, as this one did."}}, "run_times": {"this_property": ["ABINIT, PBEsol search for band valleys with its ground state (8 atoms, bands with spin–orbit coupling): 67 min on 32 vCPUs (Intel Xeon).", "ABINIT, PBEsol DFPT electron–phonon coupling with its ground state and iterative Boltzmann mobilities (8 atoms, 3×3×3 q-mesh, k-meshes up to 74×74×74 near the band edge, bands with spin–orbit coupling): 6.8 h on 60 vCPUs (Intel Xeon)."]}}